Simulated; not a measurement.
{"formula": "Rb2UF6", "space_group": "Cmcm", "property": "dielectric response", "method": {"name": "r²SCAN+U (U = 1 eV on uranium) finite displacements for the vibrations and the Born charges, by forces and Berry phases, and HSE06 perturbation theory for the electronic permittivity, at 0 K, in its magnetic order and averaged over that order's domains", "program": "dft", "known_error": "In our tests of this method on magnetic insulators in which HSE06 gave a value, most of them with a U, the electronic permittivity was typically 5% from the measured one (12 crystals, whose mean errors reached 10%), and the static one typically 7% (15, many measured at room temperature, whose mean errors reached 21%)."}, "notes": ["Perturbation theory here doesn't take r²SCAN with spin, so the electronic permittivity is HSE06's, on the same structure.", "The indices and the reflectance, at normal incidence, hold well below the gap and above the vibrations, and the polarisability is by Clausius and Mossotti's relation. A single permittivity is a mean over directions, and the single index and the reflectance follow from the mean electronic permittivity. The principal indices are listed lowest first, and the birefringence is their spread.", "Tensors have x along a and y in the plane of a and b, and a Born tensor is that of the atom at its site's listed position, with a row for each direction of the field. An element's sites are numbered in the structure's order.", "The listed frequencies are harmonic, at Γ and transverse, with each degenerate set given once, and a negative one is imaginary. Stability away from Γ wasn't calculated.", "The values leave out spin–orbit coupling.", "The remaining notes are on the crystal's structure and ground state.", "A real form can lie above another if it is made at high pressure or temperature. DFT can also misrank two forms, as r²SCAN puts rutile above anatase, and hcp Co above bcc.", "The ground state's moments on uranium are the spins alone, without the orbital moments that spin–orbit coupling brings. The real moments on uranium, and their order, may be quite different, or they may vanish.", "In our tests on UO₂, CeO₂ and CeF₃, the gap in r²SCAN+U was about 1 to 3 eV too narrow (against the measured gaps in Chen and Kaltsoyannis, J. Phys. Chem. C 126, 11426, 2022; Lukens et al., Chemical Science, 2023; and Itoh et al., Journal of Luminescence, 2009).", "With spin–orbit coupling a gap in r²SCAN+U is usually too narrow, so it needn't be nearer the real one than the gap without.", "r²SCAN+U can choose the wrong magnetic order, or give one to a crystal that really has none."], "caution": "Some of these results are doubtful; see the notes after them.", "structure": {"cell": {"a": 6.961, "b": 12.165, "c": 7.52}, "sites": [["Rb", "8f", 0, 0.1564, 0.0009], ["U", "4c", 0, 0.4476, 0.25], ["F", "8f", 0, 0.3984, 0.5437], ["F", "8g", 0.1951, 0.2978, 0.25], ["F", "8g", 0.2013, 0.0072, 0.25]], "relaxed_in": "r²SCAN+U (U = 1 eV on uranium)", "starting_structure": "a measured one from the Crystallography Open Database"}, "values": {"static_permittivity": 8.05, "electronic_permittivity": 2.24, "ionic_permittivity": 5.81, "refractive_index": 1.5, "principal_refractive_indices": [1.488, 1.498, 1.503], "birefringence": 0.015, "reflectance_below_the_gap": 0.04, "electronic_polarisability_Å3_per_formula_unit": 11.1, "static_permittivity_tensor": [[9.23, 0, 0], [0, 6.86, 0], [0, 0, 8.06]], "electronic_permittivity_tensor": [[2.24, 0, 0], [0, 2.21, 0], [0, 0, 2.26]], "born_charges_e": [{"site": "Rb", "mean": 1.27, "tensor": [[1.28, 0, 0], [0, 1.28, 0.1], [0, 0.06, 1.25]]}, {"site": "U", "mean": 4.74, "tensor": [[4.8, 0, 0], [0, 4.52, 0], [0, 0, 4.9]]}, {"site": "F1", "mean": -1.25, "tensor": [[-0.6, 0, 0], [0, -1.13, -0.24], [0, -0.25, -2.01]]}, {"site": "F2", "mean": -1.2, "tensor": [[-1.23, 0.42, 0], [0.45, -1.51, 0], [0, 0, -0.87]]}, {"site": "F3", "mean": -1.19, "tensor": [[-1.85, 0.42, 0], [0.38, -0.9, 0], [0, 0, -0.81]]}], "infrared_active_frequencies_cm-1": [55, 58, 80, 87, 112, 124, 126, 166, 171, 197, 223, 252, 266, 292, 304, 316, 338, 362, 391, 501], "permittivity_that_each_adds": [1.46, 0.03, 0.22, 0.49, 0.25, 0.19, 0.56, 0.67, 0.26, 0.05, 0.21, 0.01, 0.28, 0.08, 0.0, 0.45, 0.17, 0.43, 0.03, 0.0], "other_optical_frequencies_cm-1": [-14, 36, 40, 58, 70, 72, 83, 89, 90, 91, 97, 108, 125, 138, 143, 146, 165, 171, 189, 224, 227, 235, 271, 300, 306, 318, 345, 355, 360, 375, 484], "highest_polar_longitudinal_frequency_cm-1": 501}, "measured": ["Measured on Rb2UF6 (phase not stated): refractive index 1.477 (middle principal value).", "Measured on Rb2UF6 (phase not stated): refractive index 1.473 (least principal value).", "Measured on Rb2UF6 (phase not stated): refractive index 1.487 (greatest principal value)."], "ground_state": {"method": "r²SCAN+U", "program": "dft", "energy_above_hull_meV_per_atom": 8, "magnetic_order": "ferromagnetic", "kind_of_order_is_decided_in_this_method": false}, "notes_on_the_results": {"notes": ["Of the 5.81 that the ions add to the mean permittivity, 1.46 comes from the vibration at 55 cm⁻¹ (kinetic energy 45% Rb, 44% F and 11% U), 0.67 from that at 166 cm⁻¹ (92% F) and 0.56 from that at 126 cm⁻¹ (92% F).", "The lowest optical vibration's kinetic energy is 67% F and 33% Rb, and the highest one's 100% F.", "The lowest frequency is too near zero to tell whether the crystal would distort, since for such a vibration a real one under 25 cm⁻¹ can't be told from an imaginary one.", "By site, the lowest vibration's kinetic energy is 33% Rb, 30% F1, 25% F3 and 12% F2.", "The structure's symmetry forbids piezoelectricity.", "For comparison, the crystal was relaxed again and calculated wholly in PBEsol, with a U of 4 eV on uranium. Its volume there is 0.2% smaller. Its gap on the k-mesh is then 3.58 eV. That gives a mean electronic permittivity of 2.39 and no firm static one, with the lowest vibration at 50i cm⁻¹. That relaxation, and any run in PBEsol with phonons or Berry phases, count in this record's times, but not in its values.", "The remaining notes are on the crystal's structure and ground state.", "The crystal lies 8 meV per atom above another structure of this formula, one built by analogy with a form of K₂UF₆, in space group Immm.", "The magnetic order is undecided, since the lowest states are too close to rank with confidence.", "An order of the f orbitals shifts atoms by up to 0.02 Å, which is averaged out in the structure that is given."]}, "run_times": {"this_property": ["r²SCAN+U finite-difference Γ-point phonons with their ground state (18 atoms, 48 k-points, spin-polarised): 34 min on 16 vCPUs (AMD EPYC).", "r²SCAN+U single point with Berry-phase polarisation, 33 runs (18 atoms, 100 k-points, spin-polarised): 77 s to 3.0 min each on 16 vCPUs (AMD EPYC), summing to 77 min.", "HSE06 single point (18 atoms, 3×3×3 k-mesh, spin-polarised): 4.7 min on 16 vCPUs (AMD EPYC).", "HSE06 DFPT permittivity and Born charges with their ground state (18 atoms, 3×3×3 k-mesh, spin-polarised): 32 min on 32 vCPUs (AMD EPYC).", "PBEsol+U single point, 4 runs (18 atoms, spin-polarised): from 13 s (3×3×3 k-mesh, light settings) to 77 s (36 k-points) on 4 vCPUs (AMD EPYC), summing to 2.3 min.", "PBEsol+U search for the lowest filling of the orbitals, 2 runs (18 atoms, 12 k-points, spin-polarised, light settings): 15 s to 2.8 min each on 4 vCPUs (AMD EPYC).", "PBEsol+U relaxation, 2 runs (18 atoms, spin-polarised): 63 s (135 k-points, 2 steps) and 92 s (36 k-points, 8 steps) on 16 vCPUs.", "PBEsol+U single point with band energies, 2 runs (18 atoms, 135 k-points, spin-polarised): 33 s (bands at 30 k-points) and 43 s (bands at 57 k-points) on 16 vCPUs (AMD EPYC).", "PBEsol+U DFPT Γ-point phonons, permittivity and Born charges with their ground state (18 atoms, 36 k-points, spin-polarised): 26 min on 16 vCPUs (AMD EPYC).", "Together these used 56 vCPU-hours."]}}